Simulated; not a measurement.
{"formula": "MgVSiO5", "space_group": "P1", "property": "infrared spectrum", "method": {"name": "r²SCAN+U (U = 1 eV on V), from the harmonic vibrations at Γ and the Born charges, with those charges from Berry phases, and with the electronic permittivity in HSE06", "program": "dft", "known_error": "In our tests of r²SCAN on 200 measured infrared and Raman lines of 41 crystals, half of the frequencies were within 1.6% and nine in ten within 7%, soft ones worst, but no intensity was compared with a measurement; none of those tests was on a magnet."}, "notes": ["In our tests HSE06's electronic permittivity was 5% below the measured one in MnO, and 7 to 25% below PBEsol+U's in four oxides.", "By symmetry, the optical modes are 45A, seen in both Raman and infrared spectra.", "Only a few kinds of bond are examined in naming a mode's motion, so it may also stretch others.", "The lines are at their harmonic, transverse frequencies. Stability away from Γ wasn't calculated. Intensities are areas, averaged over directions and for a mole of the formula as it's written. A relative one has the largest as 100. Only the main shares of the kinetic energy are given.", "The remaining notes are on the crystal's structure and ground state.", "r²SCAN+U can choose the wrong magnetic order, or give one to a crystal that really has none.", "A U can give moments to a compound with one d electron that really has none, as it does the metal SrVO₃, and VO₂, whose ions really pair."], "caution": "The crystal's structure or ground state is in some doubt; see the notes after the results.", "values": {"infrared_active_lines": 45, "strongest_line_cm-1": 700, "its_intensity_km_per_mol": 1492, "total_intensity_km_per_mol": 8567, "highest_polar_longitudinal_frequency_cm-1": 1049, "lines": [{"frequency_cm-1": 119, "symmetry": "A", "relative_intensity": 2, "raman_active": true, "kinetic_energy": "O 49%, Mg 40%"}, {"frequency_cm-1": 140, "symmetry": "A", "relative_intensity": 9, "raman_active": true, "kinetic_energy": "Mg 45%, O 43%"}, {"frequency_cm-1": 166, "symmetry": "A", "relative_intensity": 2, "raman_active": true, "kinetic_energy": "O 62%, Mg 19%"}, {"frequency_cm-1": 185, "symmetry": "A", "relative_intensity": 4, "raman_active": true, "kinetic_energy": "Mg 44%, O 30%, V 25%"}, {"frequency_cm-1": 194, "symmetry": "A", "relative_intensity": 2, "raman_active": true, "kinetic_energy": "Mg 45%, O 35%, V 15%"}, {"frequency_cm-1": 203, "symmetry": "A", "relative_intensity": 6, "raman_active": true, "kinetic_energy": "O 58%, Si 22%, Mg 16%"}, {"frequency_cm-1": 229, "symmetry": "A", "relative_intensity": 2, "raman_active": true, "kinetic_energy": "O 55%, Mg 22%"}, {"frequency_cm-1": 233, "symmetry": "A", "relative_intensity": 5, "raman_active": true, "kinetic_energy": "Mg 46%, O 37%"}, {"frequency_cm-1": 250, "symmetry": "A", "relative_intensity": 16, "raman_active": true, "kinetic_energy": "V 43%, O 38%"}, {"frequency_cm-1": 266, "symmetry": "A", "relative_intensity": 2, "raman_active": true, "kinetic_energy": "O 61%, Mg 28%"}, {"frequency_cm-1": 283, "symmetry": "A", "relative_intensity": 5, "raman_active": true, "kinetic_energy": "O 59%, Si 18%"}, {"frequency_cm-1": 297, "symmetry": "A", "relative_intensity": 18, "raman_active": true, "kinetic_energy": "O 66%"}, {"frequency_cm-1": 304, "symmetry": "A", "relative_intensity": 3, "raman_active": true, "kinetic_energy": "O 52%, Mg 22%, V 18%"}, {"frequency_cm-1": 315, "symmetry": "A", "relative_intensity": 5, "raman_active": true, "kinetic_energy": "O 57%, V 30%"}, {"frequency_cm-1": 333, "symmetry": "A", "relative_intensity": 10, "raman_active": true, "kinetic_energy": "O 66%"}, {"frequency_cm-1": 339, "symmetry": "A", "relative_intensity": 3, "raman_active": true, "kinetic_energy": "O 65%, V 18%"}, {"frequency_cm-1": 351, "symmetry": "A", "relative_intensity": 3, "raman_active": true, "kinetic_energy": "O 74%"}, {"frequency_cm-1": 354, "symmetry": "A", "relative_intensity": 7, "raman_active": true, "kinetic_energy": "O 47%, V 26%, Mg 16%"}, {"frequency_cm-1": 361, "symmetry": "A", "relative_intensity": 1, "raman_active": true, "kinetic_energy": "O 69%, Mg 21%"}, {"frequency_cm-1": 368, "symmetry": "A", "relative_intensity": 13, "raman_active": true, "kinetic_energy": "O 64%, V 20%"}, {"frequency_cm-1": 379, "symmetry": "A", "relative_intensity": 16, "raman_active": true, "kinetic_energy": "O 68%, V 20%"}, {"frequency_cm-1": 393, "symmetry": "A", "relative_intensity": 5, "raman_active": true, "kinetic_energy": "O 62%, Mg 23%"}, {"frequency_cm-1": 402, "symmetry": "A", "relative_intensity": 7, "raman_active": true, "kinetic_energy": "O 71%, V 19%"}, {"frequency_cm-1": 412, "symmetry": "A", "relative_intensity": 22, "raman_active": true, "kinetic_energy": "O 65%, V 26%"}, {"frequency_cm-1": 422, "symmetry": "A", "relative_intensity": 30, "raman_active": true, "kinetic_energy": "O 48%, V 41%"}, {"frequency_cm-1": 442, "symmetry": "A", "relative_intensity": 6, "raman_active": true, "kinetic_energy": "O 66%, Mg 29%"}, {"frequency_cm-1": 470, "symmetry": "A", "relative_intensity": 7, "raman_active": true, "kinetic_energy": "O 79%"}, {"frequency_cm-1": 483, "symmetry": "A", "relative_intensity": 9, "raman_active": true, "kinetic_energy": "O 78%"}, {"frequency_cm-1": 493, "symmetry": "A", "relative_intensity": 17, "raman_active": true, "kinetic_energy": "O 83%"}, {"frequency_cm-1": 532, "symmetry": "A", "relative_intensity": 14, "raman_active": true, "kinetic_energy": "O 74%, Si 15%"}, {"frequency_cm-1": 559, "symmetry": "A", "relative_intensity": 3, "raman_active": true, "kinetic_energy": "O 68%, Si 21%"}, {"frequency_cm-1": 570, "symmetry": "A", "relative_intensity": 6, "raman_active": true, "kinetic_energy": "O 72%, Si 15%"}, {"frequency_cm-1": 581, "symmetry": "A", "relative_intensity": 2, "raman_active": true, "kinetic_energy": "O 78%"}, {"frequency_cm-1": 593, "symmetry": "A", "relative_intensity": 13, "raman_active": true, "kinetic_energy": "O 69%, Si 20%"}, {"frequency_cm-1": 602, "symmetry": "A", "relative_intensity": 2, "raman_active": true, "kinetic_energy": "O 72%, Si 19%"}, {"frequency_cm-1": 700, "symmetry": "A", "relative_intensity": 100, "raman_active": true, "kinetic_energy": "O 88%", "motion": "stretches V–O"}, {"frequency_cm-1": 836, "symmetry": "A", "relative_intensity": 22, "raman_active": true, "kinetic_energy": "O 71%, Si 22%", "motion": "stretches Si–O"}, {"frequency_cm-1": 851, "symmetry": "A", "relative_intensity": 45, "raman_active": true, "kinetic_energy": "O 66%, Si 30%", "motion": "stretches Si–O"}, {"frequency_cm-1": 866, "symmetry": "A", "relative_intensity": 18, "raman_active": true, "kinetic_energy": "O 67%, Si 31%", "motion": "stretches Si–O"}, {"frequency_cm-1": 871, "symmetry": "A", "relative_intensity": 20, "raman_active": true, "kinetic_energy": "O 78%, Si 18%", "motion": "stretches Si–O"}, {"frequency_cm-1": 885, "symmetry": "A", "relative_intensity": 17, "raman_active": true, "kinetic_energy": "O 71%, Si 27%", "motion": "stretches Si–O"}, {"frequency_cm-1": 903, "symmetry": "A", "relative_intensity": 21, "raman_active": true, "kinetic_energy": "O 68%, Si 32%", "motion": "stretches Si–O"}, {"frequency_cm-1": 909, "symmetry": "A", "relative_intensity": 34, "raman_active": true, "kinetic_energy": "O 75%, Si 22%", "motion": "stretches Si–O"}, {"frequency_cm-1": 943, "symmetry": "A", "relative_intensity": 20, "raman_active": true, "kinetic_energy": "O 74%, Si 26%", "motion": "stretches Si–O"}, {"frequency_cm-1": 998, "symmetry": "A", "relative_intensity": 0, "raman_active": true, "kinetic_energy": "O 71%, Si 26%", "motion": "stretches Si–O"}]}, "structure": {"cell": {"a": 5.083, "b": 5.325, "c": 6.952, "alpha": 104.85, "beta": 101.59, "gamma": 107.94}, "sites": [["Mg", "1a", 0, 0, 0], ["Mg", "1a", 0.2895, 0.6078, 0.4971], ["V", "1a", 0.6307, 0.287, 0.2165], ["V", "1a", 0.6653, 0.2714, 0.7106], ["Si", "1a", 0.3446, 0.6012, 0.934], ["Si", "1a", 0.9569, 0.9516, 0.4463], ["O", "1a", 0.0712, 0.4888, 0.7217], ["O", "1a", 0.2538, 0.0436, 0.6333], ["O", "1a", 0.3334, 0.3871, 0.0665], ["O", "1a", 0.3471, 0.8992, 0.0738], ["O", "1a", 0.5449, 0.3568, 0.443], ["O", "1a", 0.63, 0.6429, 0.8505], ["O", "1a", 0.6799, 0.9262, 0.5355], ["O", "1a", 0.7517, 0.2213, 0.9415], ["O", "1a", 0.9424, 0.6478, 0.3051], ["O", "1a", 0.9531, 0.1491, 0.2986]], "relaxed_in": "r²SCAN+U (U = 1 eV on V)", "starting_structure": "a calculated one from the Materials Project"}, "ground_state": {"method": "r²SCAN+U", "program": "dft", "energy_above_hull_meV_per_atom": 46, "magnetic_order": "antiferromagnetic", "kind_of_order_is_decided_in_this_method": false}, "notes_on_the_results": {"notes": ["The Born charges, as means over directions and each element's atoms, are 2.27 for Mg, 4.74 for V, 3.61 for Si and −2.12 for O. A line's dipole needn't follow from the mean Born charges, since their principal values run from 3.67 to 6.31 for V and from −4.76 to −0.96 for O.", "The remaining notes are on the crystal's structure and ground state.", "Learned potentials relaxed some other structures of this formula and put them higher, and DFT didn't calculate them, so one may still be lower.", "The magnetic order is undecided, since the lowest states are too close to rank with confidence.", "The gap depends on the order: in r²SCAN+U and on the same k-points, another state, with a net moment of 1.0 μB per formula unit, has a gap that is 0.08 eV narrower."]}, "run_times": {"this_property": ["r²SCAN+U finite-difference Γ-point phonons with their ground state (32 atoms, 72 k-points, spin-polarised): 56 min on 16 vCPUs (Intel Xeon).", "r²SCAN+U single point with Berry-phase polarisation, 97 runs (32 atoms, 192 k-points, spin-polarised): 79 s to 4.2 min each on 16 vCPUs (Intel Xeon), summing to 3.3 h.", "HSE06 single point (32 atoms, 30 k-points, spin-polarised): 17 min on 16 vCPUs (Intel Xeon).", "HSE06 DFPT permittivity and Born charges with their ground state (32 atoms, 30 k-points, further k-points of its own for the field's response, spin-polarised): 10 min on 32 vCPUs (Intel Xeon).", "Together these used 78 vCPU-hours."]}}